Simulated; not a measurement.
{"subject": "Diffusion of O as an interstitial along the coincidence interface of B20 CoSi(001) with Ru(0001)", "series": ["Interstitials diffusing along the coincidence interface of B20 CoSi(001) with Ru(0001), in which the moving element changes", "Diffusion of O as an interstitial along interfaces of CoSi (B20), in which the liner or cap changes"], "method": "Plane-wave PAW r²SCAN, at a cutoff of 540 eV, with no spin–orbit coupling, zero-point energy, tunnelling or entropy. The periodic cell has 180 sites and one defect, 9.8 Å from its images. Its size is fixed, as are the atoms at its second interface, 13.6 Å away through the CoSi and 8.4 Å on the other side. The perfect crystal's cell has 128 sites, and meshes that are about as dense. A learned potential proposed the defect's forms and the hops between them, some of several atoms at once, from 4.5 Å into the CoSi, where heights are negative, to 1.0 Å beyond the interface. The guest wasn't tried on the sites of the Ru or inside that, where it may lie lower. An optimiser of ours then relaxed on r²SCAN's forces the forms that might be lowest, and the forms and saddles of the lowest routes, aiming at 0.03 eV/Å, on 4 k-points and with a Gaussian smearing of 0.25 eV. Those runs had no spin. Hops in which atoms pass from site to site in a ring round the cell, or that take an antisite about half its width from the rest of the defect, were left out. Each relaxed hop was traced from end to end, in steps that move no atom by more than about 1 Å, so a short one may have no points but its ends and its top. No frequencies were calculated. Each energy is a single point on 26 k-points, with a search for lower electronic states, extrapolated from a smearing of 0.15 eV. There the program solves a few k-points and interpolates to the rest, and the search's trials take a coarser mesh. The other methods are such single points on r²SCAN's deciding structures, on 26 k-points, scaled to their own volume of CoSi: PBEsol (510 eV, lengths × 1.0007) and RPBE (510 eV, lengths × 1.0174). Lengths, charges and moments are r²SCAN's. A route is a chain of hops that carries O on without end, at least partly along the named direction, and its migration barrier is its highest point over that defect's lowest form. Each migration barrier counts from the lowest state in its own cell, so where the interface binds the mover it can have a higher one than the crystal and still carry more.", "known_errors": "In random cases without a gap, a second search, twice as hard and on another potential, changed the easiest direction's value by 0.03 eV on average (2% of the mean value), and by over 0.1 eV in 4 of 32, and the other direction's by 0.02 eV on average (1% of the mean value), and by over 0.1 eV in 3 of 32. In tests, mostly of metals' grain boundaries, a new search in a cell of about twice the area changed the easiest direction's value by 0.15 eV on average (8% of the mean value), and by over 0.1 eV in 7 of 12, and the other direction's by 0.13 eV on average (6% of the mean value), and by over 0.1 eV in 3 of 11. One ordered boundary or interface at 0 K isn't a real one, which is more disordered and has many routes.", "lab_check": "This sort missed its lab check, of activation energies along wires' interfaces. Differences between liners or caps were off by 0.39 eV, or 128% of their measured size. Real liners and caps are often amorphous, and ours are crystals.", "clean_interface": {"method": "r²SCAN", "surface_cells_of_wire_and_partner": [5, 15], "angle_between_their_shortest_lattice_vectors_deg": 11.6, "wire_strain_percent": 0, "partner_principal_strains_percent": [2.5, -1.4], "wire_thickness_A": 13.6, "partner_thickness_A": 8.5, "wire_atoms_in_a_full_layer": 20, "wire_atoms_added_at_the_interface": 0, "wires_outer_layers": [{"atoms": 20, "spacing_from_the_partners_first_layer_A": 2.33}], "pairs_across_the_interface": {"Co-Ru": {"shortest_A": 2.32, "within_3.26_A": {"pairs_per_nm2": 27.1, "mean_A": 2.82}}, "Si-Ru": {"shortest_A": 2.28, "within_3.08_A": {"pairs_per_nm2": 25.0, "mean_A": 2.67}}}, "work_of_separation_J_m2": 3.57, "work_of_parting_one_layer_within_the_wire_J_m2": 3.4, "doubts": ["Some of these results are doubtful; see the notes after them."], "found_by": "learned potentials' searches over translations and the number of the wire's formula units, with the lowest forms relaxed in r²SCAN. The orientation and termination were chosen, and the interface was kept sharp.", "notes_on_the_results": {"doubts": ["It has an electronic state 0.23 eV a cell below the one in which it was relaxed."]}}, "doubts": ["Some of these results are doubtful; see the notes after them."], "in_the_perfect_crystal": [{"defect": "O as an interstitial", "searched": {"PET-MAD": {"starts": 31, "forms": 3, "paths": 49}, "r²SCAN": {"forms": 2, "paths": 6, "further_tops_looked_at": 8}}, "forms": [{"form": "A", "O": {"neighbours_A": {"Si": [1.7, 1.72], "Co": [1.83, 1.87]}, "next_atom_beyond_those_A": 2.6, "Voronoi_volume_A3": 7.9, "Bader_charge_e": -1.62, "moment_muB": 0.04}, "over_the_lowest_form_eV": {"r²SCAN": 0.0}}], "main_hops": [{"hop": 1, "between_forms": ["A", "A"], "atoms_that_move_A": [["O", 2.36]], "O_at_the_top": {"neighbours_A": {"Si": [1.65, 1.78], "Co": [1.82]}, "next_atom_beyond_those_A": 2.18, "Voronoi_volume_A3": 7.9, "Bader_charge_e": -1.61, "moment_muB": 0.04}, "top_over_its_two_ends_eV": {"r²SCAN": [1.1, 1.1]}, "top_over_the_lowest_form_eV": {"r²SCAN": 1.1}}, {"hop": 2, "between_forms": ["A", "A"], "atoms_that_move_A": [["O", 1.87]], "O_at_the_top": {"neighbours_A": {"Si": [1.65, 1.97, 2.22], "Co": [1.78, 1.89]}, "next_atom_beyond_those_A": 2.78, "Voronoi_volume_A3": 8.1, "Bader_charge_e": -1.6, "moment_muB": 0.04}, "top_over_its_two_ends_eV": {"r²SCAN": [1.12, 1.12]}, "top_over_the_lowest_form_eV": {"r²SCAN": 1.12}}], "lowest_route_in_any_direction": {"hops_in_a_repeat": 8, "repeat_A": 4.38, "highest_hop": 2, "migration_barrier_eV": {"r²SCAN": 1.12, "PBEsol": 0.97, "RPBE": 0.93}}}], "at_the_interface": [{"defect": "O as an interstitial", "searched": {"PET-MAD": {"starts": 224, "forms": 106, "paths": 680}, "r²SCAN": {"forms": 23, "paths": 15, "further_tops_looked_at": 40}}, "forms": [{"form": "A", "O": {"height_A": -0.89, "neighbours_A": {"Si": [1.71, 1.79], "Co": [1.85], "Ru": [2.13]}, "next_atom_beyond_those_A": 2.7, "Voronoi_volume_A3": 9.7, "Bader_charge_e": -1.56, "moment_muB": 0.01}, "over_the_lowest_form_eV": {"r²SCAN": 0.0}}, {"form": "B", "O": {"height_A": -0.79, "neighbours_A": {"Si": [1.71, 1.73], "Co": [1.84], "Ru": [2.04]}, "next_atom_beyond_those_A": 2.71, "Voronoi_volume_A3": 8.9, "Bader_charge_e": -1.58, "moment_muB": 0.02}, "over_the_lowest_form_eV": {"r²SCAN": 0.56}}, {"form": "C", "O": {"height_A": 0.04, "neighbours_A": {"Si": [1.83], "Ru": [1.96, 2.0, 2.0]}, "next_atom_beyond_those_A": 2.35, "Voronoi_volume_A3": 9.3, "Bader_charge_e": -1.2, "moment_muB": 0.0}, "over_the_lowest_form_eV": {"r²SCAN": 0.61}}, {"form": "D", "O": {"height_A": -0.77, "neighbours_A": {"Si": [1.68, 1.77], "Co": [1.9], "Ru": [2.07]}, "next_atom_beyond_those_A": 2.72, "Voronoi_volume_A3": 9.3, "Bader_charge_e": -1.58, "moment_muB": 0.0}, "over_the_lowest_form_eV": {"r²SCAN": 0.83}}, {"form": "E", "O": {"height_A": 0.15, "neighbours_A": {"Si": [1.74], "Ru": [1.94, 2.01, 2.01]}, "next_atom_beyond_those_A": 2.54, "Voronoi_volume_A3": 9.8, "Bader_charge_e": -1.27, "moment_muB": -0.0}, "over_the_lowest_form_eV": {"r²SCAN": 0.9}}, {"form": "F", "O": {"height_A": 0.16, "neighbours_A": {"Co": [1.86], "Ru": [1.96, 1.99, 2.0], "Si": [2.08]}, "next_atom_beyond_those_A": 2.54, "Voronoi_volume_A3": 9.1, "Bader_charge_e": -1.13, "moment_muB": -0.01}, "over_the_lowest_form_eV": {"r²SCAN": 1.11}}, {"form": "G", "O": {"height_A": -0.54, "neighbours_A": {"Si": [1.72], "Co": [1.88, 1.92], "Ru": [2.03]}, "next_atom_beyond_those_A": 2.4, "Voronoi_volume_A3": 9.2, "Bader_charge_e": -1.34, "moment_muB": 0.01}, "over_the_lowest_form_eV": {"r²SCAN": 1.15}}], "main_hops": [{"hop": 1, "between_forms": ["C", "B"], "atoms_that_move_A": [["O", 1.45]], "O_at_the_top": {"height_A": -0.5, "neighbours_A": {"Si": [1.67], "Co": [1.9], "Ru": [1.98]}, "next_atom_beyond_those_A": 2.29, "Voronoi_volume_A3": 9.1, "Bader_charge_e": -1.39, "moment_muB": 0.01}, "top_over_its_two_ends_eV": {"r²SCAN": [0.88, 0.93]}, "top_over_the_lowest_form_eV": {"r²SCAN": 1.49}}, {"hop": 2, "between_forms": ["D", "E"], "atoms_that_move_A": [["O", 1.8]], "O_at_the_top": {"height_A": -0.81, "neighbours_A": {"Si": [1.72, 1.82], "Co": [1.86]}, "next_atom_beyond_those_A": 2.2, "Voronoi_volume_A3": 9.0, "Bader_charge_e": -1.56, "moment_muB": 0.0}, "top_over_its_two_ends_eV": {"r²SCAN": [0.68, 0.61]}, "top_over_the_lowest_form_eV": {"r²SCAN": 1.51}}, {"hop": 3, "between_forms": ["G", "F"], "atoms_that_move_A": [["O", 1.79]], "O_at_the_top": {"height_A": -0.12, "neighbours_A": {"Si": [1.68], "Co": [1.84], "Ru": [1.97, 2.01]}, "next_atom_beyond_those_A": 2.63, "Voronoi_volume_A3": 9.1, "Bader_charge_e": -1.36, "moment_muB": 0.01}, "top_over_its_two_ends_eV": {"r²SCAN": [0.43, 0.47]}, "top_over_the_lowest_form_eV": {"r²SCAN": 1.57}}, {"hop": 4, "between_forms": ["D", "F"], "atoms_that_move_A": [["O", 1.63]], "O_at_the_top": {"height_A": -0.47, "neighbours_A": {"Si": [1.71, 2.14], "Co": [1.88], "Ru": [2.02]}, "next_atom_beyond_those_A": 2.44, "Voronoi_volume_A3": 9.2, "Bader_charge_e": -1.4, "moment_muB": -0.0}, "top_over_its_two_ends_eV": {"r²SCAN": [0.76, 0.48]}, "top_over_the_lowest_form_eV": {"r²SCAN": 1.59}}], "lowest_route_along_[100]": {"hops_in_a_repeat": 9, "repeat_A": {"[100]": 4.38, "[010]": 8.76}, "highest_hop": 4, "migration_barrier_eV": {"r²SCAN": 1.59, "PBEsol": 1.39, "RPBE": 1.35}}, "lowest_route_along_[010]": {"hops_in_a_repeat": 9, "repeat_A": {"[100]": 4.38, "[010]": 8.76}, "highest_hop": 4, "migration_barrier_eV": {"r²SCAN": 1.59, "PBEsol": 1.39, "RPBE": 1.35}}}], "result": {"in the perfect crystal": {"migration_barrier_eV": {"r²SCAN": 1.12, "PBEsol": 0.97, "RPBE": 0.93}}, "along [100]": {"migration_barrier_eV": {"r²SCAN": 1.59, "PBEsol": 1.39, "RPBE": 1.35}}, "along [010]": {"migration_barrier_eV": {"r²SCAN": 1.59, "PBEsol": 1.39, "RPBE": 1.35}}, "segregation_energy_eV_negative_if_bound": {"r²SCAN": -1.88, "PBEsol": -1.86, "RPBE": -1.79}, "easiest_top_over_the_lowest_state_in_the_perfect_crystal_eV": {"r²SCAN": -0.3, "PBEsol": -0.47, "RPBE": -0.44}, "easiest_direction_less_the_perfect_crystal_eV": {"r²SCAN": 0.47, "PBEsol": 0.42, "RPBE": 0.42}, "agreement": "The methods agree on the sign. In r²SCAN, PBEsol and RPBE the migration barrier is higher along the interface. They span 0.05 eV, or 11% of the largest.", "with_the_segregation_energy_counted": {"about": "That difference plus the segregation energy is the change in the activation energy of the flux that this defect carries, while it's dilute and in equilibrium with the perfect crystal. A strongly bound one soon fills its sites, and then gains less. Another defect may carry more.", "easiest_direction_less_the_perfect_crystal_eV": {"r²SCAN": -1.41, "PBEsol": -1.44, "RPBE": -1.37}, "agreement": "The methods agree on the sign. In r²SCAN, PBEsol and RPBE that flux has a lower activation energy along the interface. They span 0.07 eV, or 5% of the largest."}, "log10_rates": {"about": "The common logarithm of (kT/h) exp(−E/kT), per second, with that migration barrier as E. The prefactor is assumed, and entropies and correlation are left out, so it may be off by a few powers of ten. It's for a defect that is already there.", "at_100_C": {"easiest direction": {"r²SCAN": -8.6, "PBEsol": -5.9, "RPBE": -5.3, "spread": 3.3}, "perfect crystal": {"r²SCAN": -2.2, "PBEsol": -0.2, "RPBE": 0.3, "spread": 2.5}}, "at_400_C": {"easiest direction": {"r²SCAN": 1.2, "PBEsol": 2.7, "RPBE": 3.0, "spread": 1.8}, "perfect crystal": {"r²SCAN": 4.8, "PBEsol": 5.9, "RPBE": 6.2, "spread": 1.4}}}}, "structures": {"of": "O as an interstitial, at the interface, relaxed in r²SCAN", "cell_A": [[8.7644, 4.3822, 0.0], [-4.3822, 8.7644, 0.0], [-0.4454, -0.5317, 22.0139]], "interface_at_z_A": 11.01, "symbols": "Co Co Co Co Co Si Si Si Si Si Si Si Si Si Si Co Co Co Co Co Ru Ru Ru Ru Ru Ru Ru Ru Ru Ru Ru Ru Ru Ru Ru Co Co Co Co Co Si Si Si Si Si Si Si Si Si Si Co Co Co Co Co Co Co Co Co Co Si Si Si Si Si Si Si Si Si Si Co Co Co Co Co Co Co Co Co Co Si Si Si Si Si Si Si Si Si Si Co Co Co Co Co Co Co Co Co Co Si Si Si Si Si Si Si Si Si Si Co Co Co Co Co Co Co Co Co Co Si Si Si Si Si Si Si Si Si Si Co Co Co Co Co Ru Ru Ru Ru Ru Ru Ru Ru Ru Ru Ru Ru Ru Ru Ru Ru Ru Ru Ru Ru Ru Ru Ru Ru Ru Ru Ru Ru Ru Ru Ru Ru Ru Ru Ru Ru Ru Ru Ru Ru Ru Ru Ru Ru Ru O", "lowest_form_A": [[6.68, 3.73, 20.37], [-2.05, 3.7, 20.4], [-2.19, 8.23, 20.38], [2.37, 3.61, 20.38], [2.26, 7.99, 20.34], [1.44, 10.27, 20.3], [5.73, 5.97, 20.32], [-2.85, 5.91, 20.28], [1.26, 1.53, 20.46], [1.52, 5.78, 20.31], [-4.34, 8.02, 21.06], [0.1, 3.7, 20.8], [0.05, 8.06, 20.76], [4.5, 3.64, 21.02], [4.45, 8.05, 20.83], [3.6, 10.25, 21.07], [-0.85, 1.54, 21.2], [-0.76, 5.94, 21.11], [-0.76, 10.26, 21.16], [3.6, 5.9, 21.25], [-1.22, 5.1, 18.37], [-0.61, 2.47, 18.49], [-0.08, -0.17, 18.57], [4.85, 10.35, 18.24], [5.46, 7.74, 18.3], [6.15, 5.04, 18.24], [2.33, 11.25, 18.25], [2.97, 8.65, 18.24], [3.49, 5.97, 18.56], [4.05, 3.34, 18.37], [0.22, 9.46, 18.44], [0.81, 6.86, 18.33], [1.38, 4.23, 18.26], [2.07, 1.66, 18.34], [-1.7, 7.62, 18.25], [1.81, 9.84, 0.39], [6.18, 5.49, 0.44], [-2.58, 5.5, 0.39], [1.79, 1.12, 0.49], [1.81, 5.45, 0.41], [2.7, 12.09, 0.46], [7.05, 7.74, 0.49], [-1.69, 7.73, 0.45], [2.7, 3.32, 0.5], [2.67, 7.7, 0.48], [4.05, 9.9, 1.23], [-0.35, 1.16, 1.28], [-0.33, 5.53, 1.22], [-0.32, 9.89, 1.25], [4.06, 5.52, 1.3], [-3.85, 7.66, 1.32], [0.55, 3.3, 1.35], [0.55, 7.66, 1.32], [4.94, 3.27, 1.33], [4.93, 7.68, 1.35], [7.11, 4.21, 2.6], [-1.66, 4.24, 2.6], [-1.65, 8.6, 2.6], [2.73, 4.22, 2.61], [2.72, 8.6, 2.59], [1.86, 10.73, 2.64], [6.24, 6.37, 2.66], [-2.52, 6.37, 2.63], [1.86, 1.98, 2.67], [1.85, 6.35, 2.64], [-3.9, 8.56, 3.46], [0.48, 4.18, 3.46], [0.49, 8.55, 3.45], [4.87, 4.17, 3.46], [4.86, 8.57, 3.46], [3.99, 10.8, 3.5], [-0.39, 2.04, 3.52], [-0.39, 6.41, 3.5], [4.0, 2.03, 3.51], [3.99, 6.41, 3.52], [1.81, 9.89, 4.78], [6.17, 5.51, 4.78], [-2.59, 5.51, 4.78], [1.81, 1.11, 4.78], [1.81, 5.5, 4.79], [2.67, 12.13, 4.83], [-1.71, 3.37, 4.82], [-1.71, 7.74, 4.82], [2.68, 3.36, 4.84], [2.68, 7.74, 4.83], [4.04, 9.96, 5.66], [-0.33, 1.18, 5.65], [-0.34, 5.56, 5.63], [-0.32, 9.93, 5.64], [4.04, 5.55, 5.66], [-3.85, 7.7, 5.7], [0.54, 3.33, 5.68], [0.55, 7.69, 5.68], [4.91, 3.31, 5.7], [4.91, 7.71, 5.69], [7.11, 4.27, 6.92], [-1.65, 4.25, 6.94], [-1.63, 8.62, 6.94], [2.74, 4.23, 6.98], [2.74, 8.63, 6.96], [1.87, 10.8, 7.04], [6.25, 6.4, 6.99], [-2.54, 6.41, 7.02], [1.87, 1.99, 7.01], [1.85, 6.38, 7.05], [-3.93, 8.59, 7.85], [0.49, 4.22, 7.81], [0.51, 8.56, 7.81], [4.86, 4.12, 7.86], [4.85, 8.59, 7.81], [3.96, 10.86, 7.91], [-0.34, 2.07, 7.85], [-0.39, 6.43, 7.84], [3.99, 2.01, 7.89], [3.97, 6.46, 7.87], [1.87, 9.87, 9.13], [6.0, 5.58, 9.04], [-2.59, 5.49, 9.08], [1.98, 1.02, 9.12], [1.81, 5.48, 9.18], [2.65, 11.93, 10.04], [-1.71, 3.36, 9.23], [-1.58, 7.69, 9.4], [2.64, 3.33, 9.38], [2.75, 7.77, 9.35], [4.08, 9.9, 10.06], [0.15, 1.25, 10.2], [-0.52, 5.51, 9.97], [-0.22, 9.72, 10.02], [3.98, 5.56, 10.02], [-3.68, 7.63, 9.94], [0.45, 3.43, 9.98], [0.63, 7.59, 9.93], [4.79, 3.19, 10.01], [4.95, 7.69, 10.0], [-2.3, 6.24, 11.86], [-1.7, 3.55, 11.82], [7.56, 5.3, 12.21], [3.89, 11.46, 12.08], [4.47, 8.8, 12.14], [5.08, 6.19, 12.1], [5.61, 3.59, 12.2], [1.83, 9.7, 11.9], [2.4, 7.09, 11.9], [2.98, 4.37, 11.79], [3.51, 1.85, 12.07], [-0.27, 7.98, 12.09], [0.46, 5.3, 12.03], [0.94, 2.65, 12.18], [-2.87, 8.83, 11.99], [-1.21, 5.04, 14.06], [-0.63, 2.47, 14.15], [0.0, -0.19, 14.16], [4.96, 10.33, 14.14], [5.58, 7.67, 14.18], [6.1, 5.07, 14.26], [2.32, 11.16, 14.14], [2.86, 8.54, 14.07], [3.46, 5.93, 14.1], [4.02, 3.34, 14.16], [0.26, 9.48, 14.09], [0.86, 6.82, 14.1], [1.47, 4.18, 14.18], [2.04, 1.53, 14.22], [-1.82, 7.67, 14.11], [-2.25, 6.19, 16.21], [-1.68, 3.6, 16.28], [7.74, 5.37, 16.29], [3.86, 11.53, 16.21], [4.44, 8.85, 16.17], [4.98, 6.24, 16.26], [5.59, 3.56, 16.23], [1.8, 9.7, 16.21], [2.41, 7.09, 16.26], [3.0, 4.5, 16.28], [3.61, 1.84, 16.25], [-0.22, 7.99, 16.18], [0.32, 5.37, 16.2], [0.91, 2.71, 16.28], [-2.84, 8.82, 16.28], [2.98, 13.69, 10.12]], "top_of_the_easiest_route_A": [[6.68, 3.73, 20.37], [-2.05, 3.7, 20.4], [-2.19, 8.23, 20.38], [2.37, 3.61, 20.38], [2.26, 7.99, 20.34], [1.44, 10.27, 20.3], [5.73, 5.97, 20.32], [-2.85, 5.91, 20.28], [1.26, 1.53, 20.46], [1.52, 5.78, 20.31], [-4.34, 8.02, 21.06], [0.1, 3.7, 20.8], [0.05, 8.06, 20.76], [4.5, 3.64, 21.02], [4.45, 8.05, 20.83], [3.6, 10.25, 21.07], [-0.85, 1.54, 21.2], [-0.76, 5.94, 21.11], [-0.76, 10.26, 21.16], [3.6, 5.9, 21.25], [-1.22, 5.1, 18.37], [-0.61, 2.47, 18.49], [-0.08, -0.17, 18.57], [4.85, 10.35, 18.24], [5.46, 7.74, 18.3], [6.15, 5.04, 18.24], [2.33, 11.25, 18.25], [2.97, 8.65, 18.24], [3.49, 5.97, 18.56], [4.05, 3.34, 18.37], [0.22, 9.46, 18.44], [0.81, 6.86, 18.33], [1.38, 4.23, 18.26], [2.07, 1.66, 18.34], [-1.7, 7.62, 18.25], [1.83, 9.83, 0.39], [6.2, 5.48, 0.44], [-2.56, 5.49, 0.39], [1.81, 1.1, 0.49], [1.83, 5.44, 0.41], [2.71, 12.08, 0.46], [7.07, 7.74, 0.5], [-1.67, 7.72, 0.45], [2.72, 3.31, 0.5], [2.69, 7.69, 0.48], [4.08, 9.88, 1.22], [-0.33, 1.14, 1.28], [-0.31, 5.51, 1.23], [-0.29, 9.87, 1.25], [4.08, 5.5, 1.3], [-3.82, 7.64, 1.32], [0.57, 3.28, 1.36], [0.57, 7.64, 1.33], [4.97, 3.25, 1.33], [4.96, 7.66, 1.36], [7.15, 4.18, 2.6], [-1.62, 4.21, 2.61], [-1.61, 8.57, 2.6], [2.77, 4.19, 2.62], [2.77, 8.58, 2.59], [1.9, 10.71, 2.64], [6.28, 6.34, 2.66], [-2.48, 6.34, 2.63], [1.9, 1.96, 2.67], [1.89, 6.33, 2.65], [-3.85, 8.52, 3.46], [0.53, 4.15, 3.47], [0.53, 8.52, 3.45], [4.92, 4.13, 3.47], [4.91, 8.53, 3.47], [4.04, 10.76, 3.5], [-0.35, 2.0, 3.52], [-0.34, 6.38, 3.5], [4.04, 2.0, 3.51], [4.04, 6.38, 3.52], [1.86, 9.84, 4.77], [6.25, 5.46, 4.78], [-2.52, 5.46, 4.78], [1.86, 1.08, 4.79], [1.86, 5.46, 4.79], [2.73, 12.08, 4.83], [-1.65, 3.32, 4.84], [-1.65, 7.7, 4.83], [2.73, 3.31, 4.85], [2.73, 7.7, 4.82], [4.11, 9.9, 5.64], [-0.27, 1.13, 5.65], [-0.28, 5.52, 5.64], [-0.27, 9.89, 5.64], [4.11, 5.5, 5.65], [-3.78, 7.65, 5.68], [0.6, 3.26, 5.71], [0.6, 7.65, 5.68], [4.98, 3.27, 5.7], [4.98, 7.64, 5.7], [7.21, 4.18, 6.96], [-1.58, 4.18, 6.96], [-1.57, 8.59, 6.94], [2.82, 4.18, 6.98], [2.81, 8.58, 6.94], [1.93, 10.73, 7.02], [6.32, 6.29, 7.03], [-2.46, 6.35, 7.03], [1.94, 1.94, 7.06], [1.95, 6.34, 7.02], [-3.79, 8.52, 7.82], [0.57, 4.18, 7.81], [0.57, 8.52, 7.81], [4.96, 4.1, 7.86], [4.9, 8.54, 7.82], [4.06, 10.76, 7.87], [-0.27, 1.98, 7.9], [-0.33, 6.42, 7.83], [4.07, 1.96, 7.88], [4.09, 6.36, 7.87], [1.94, 9.8, 9.1], [6.29, 5.34, 9.18], [-2.48, 5.42, 9.11], [1.96, 1.02, 9.23], [1.97, 5.46, 9.11], [2.78, 11.99, 9.53], [-1.76, 3.26, 9.11], [-1.54, 7.66, 9.6], [2.83, 3.28, 9.34], [2.83, 7.7, 9.31], [4.1, 9.86, 10.05], [-0.15, 0.91, 9.99], [-0.34, 5.52, 9.9], [-0.16, 9.7, 10.02], [4.15, 5.48, 10.02], [-3.7, 7.56, 9.88], [0.77, 3.5, 10.01], [0.72, 7.58, 9.93], [4.95, 3.13, 10.0], [4.97, 7.65, 10.02], [-2.29, 6.23, 11.82], [-1.87, 3.68, 12.1], [7.58, 5.37, 12.11], [3.8, 11.53, 12.01], [4.41, 8.82, 12.15], [5.03, 6.22, 12.15], [5.65, 3.66, 12.14], [1.8, 9.72, 11.85], [2.38, 7.11, 11.93], [2.92, 4.41, 11.74], [3.48, 1.86, 12.03], [-0.28, 7.98, 12.07], [0.39, 5.31, 12.06], [0.99, 2.65, 12.22], [-2.93, 8.86, 11.96], [-1.23, 5.09, 14.11], [-0.65, 2.47, 14.16], [-0.03, -0.16, 14.12], [4.92, 10.38, 14.1], [5.52, 7.7, 14.21], [6.1, 5.09, 14.25], [2.29, 11.19, 14.11], [2.83, 8.56, 14.08], [3.42, 5.94, 14.13], [4.03, 3.36, 14.11], [0.24, 9.49, 14.07], [0.85, 6.84, 14.11], [1.46, 4.19, 14.19], [2.03, 1.54, 14.22], [-1.84, 7.69, 14.1], [-2.28, 6.21, 16.2], [-1.69, 3.61, 16.29], [7.73, 5.37, 16.28], [3.84, 11.54, 16.19], [4.42, 8.88, 16.17], [4.96, 6.24, 16.28], [5.59, 3.57, 16.22], [1.79, 9.71, 16.21], [2.4, 7.1, 16.27], [3.0, 4.5, 16.28], [3.61, 1.85, 16.24], [-0.24, 8.01, 16.17], [0.32, 5.38, 16.22], [0.9, 2.72, 16.28], [-2.86, 8.83, 16.27], [-0.91, 2.84, 10.54]]}, "notes_on_the_results": {"doubts": ["For O as an interstitial, at the interface: in r²SCAN, the cell without the defect is magnetic, which may be an artefact.", "For O as an interstitial, at the interface: the final single point at its lowest form is magnetic, which lowers it by 0.30 eV in r²SCAN, and it wasn't relaxed in that state.", "For O as an interstitial, at the interface: the final single point at its highest point along [100] is magnetic, which lowers it by 0.20 eV in r²SCAN, and it wasn't relaxed in that state.", "For O as an interstitial, at the interface: the final single point at its highest point along [010] is magnetic, which lowers it by 0.20 eV in r²SCAN, and it wasn't relaxed in that state.", "For O as an interstitial, in the perfect crystal: the final single point at its lowest form is magnetic, which lowers it by 0.09 eV in r²SCAN, and it wasn't relaxed in that state.", "r²SCAN gives CoSi moments here that are probably that functional's error, and which have moved its values at such interfaces by up to about 30%. So the other methods are the better guide."]}, "run_times": ["search for forms and paths on the learned potential PET-MAD (181 atoms): 8,728 s on 16 vCPUs (Intel Xeon).", "r²SCAN relaxations of forms, paths and saddles in the DFT code, 21 runs (181 atoms): 11 to 437 s each on one H100.", "force constants on the learned potential PET-MAD, from which DFT's optimiser starts, 12 runs (181 atoms): 87 to 465 s each on 8 vCPUs (AMD EPYC, AMD EPYC 9755, Intel Xeon).", "search for forms and paths on the learned potential PET-MAD, 21 runs (129 to 181 atoms): 2 to 3,450 s each on 8 vCPUs (AMD EPYC, AMD EPYC 9755, Intel Xeon).", "r²SCAN single point, with a search for lower electronic states, in the DFT code, 15 runs (129 to 181 atoms): 60 to 422 s each on one H100.", "PBEsol stresses of the perfect crystal, for its lattice, in the DFT code (8 atoms): 11 s on 16 vCPUs (AMD EPYC).", "PBEsol single point, with a search for lower electronic states, in the DFT code, 7 runs (129 to 181 atoms): 25 to 35 s each on one H100.", "RPBE stresses of the perfect crystal, for its lattice, in the DFT code (8 atoms): 11 s on 16 vCPUs (AMD EPYC).", "RPBE single point, with a search for lower electronic states, in the DFT code, 7 runs (129 to 181 atoms): 28 to 46 s each on one H100.", "r²SCAN relaxations of forms, paths and saddles in the DFT code, 13 runs (129 atoms): 239 to 1,298 s each on 8 vCPUs (AMD EPYC, Intel Xeon).", "r²SCAN single point, with a search for lower electronic states, in the DFT code (128 atoms): 40 s on one H200.", "PBEsol single point, with a search for lower electronic states, in the DFT code (128 atoms): 23 s on one H200.", "RPBE single point, with a search for lower electronic states, in the DFT code (128 atoms): 27 s on one H200."]}